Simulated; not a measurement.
{"formula": "Y6IrBi2", "space_group": "P-62m", "property": "magnetic ground state among collinear orders", "method": {"name": "r²SCAN+rVV10", "program": "dft", "known_error": "On metals with no moment on V to Ni or in an f shell in our tests, it told rightly whether a magnet has a net moment or is an antiferromagnet in 4 of 7, gave moments to 7 of 18 that have no magnetic order, and made weak magnets' moments several times too large. Its competing phases and elements may have used any of our builds. Put on one zero, their energies agreed within 0.13 meV per atom in nine of ten, but about one magnetic run in fifty ended in another state."}, "notes": ["The moments are spins alone, and a site's is that within a sphere whose radius is about 0.4 of its atom's shortest bond.", "A label such as Y1 counts that element's sites, in the structure's order.", "The values with spin–orbit coupling rest on a further run, with no atom moved and the spins started along c. All the others leave it out.", "The polarisation is averaged over about 0.1 eV.", "r²SCAN+rVV10 can give a metal moments that are too large, or that the real one lacks, and can choose the wrong order."], "caution": "Some of these results are doubtful; see the notes after them.", "structure": {"cell": {"a": 8.343, "c": 4.17}, "sites": [["Y", "3f", 0.3947, 0, 0], ["Y", "3g", 0.7623, 0, 0.5], ["Ir", "1a", 0, 0, 0], ["Bi", "2d", "1/3", "2/3", 0.5]], "relaxed_in": "r²SCAN+rVV10", "starting_structure": "a calculated one from the Alexandria database"}, "values": {"magnetic_order": "ferromagnetic", "kind_of_order_is_decided_in_this_method": true, "net_moment_μB_per_formula_unit": 3.31, "magnetisation_T": 0.15, "site_moments_μB": {"Y1": 0.31, "Y2": 0.14, "Ir": 0.12}, "spin_polarisation_at_fermi_level_percent": 22, "with_spin_orbit": {"sizes_of_spin_moments_μB": {"Y": {"from": 0.14, "to": 0.3}}, "net_spin_moment_μB_per_formula_unit": 3.27}, "without_it_on_the_same_k_points": {"sizes_of_spin_moments_μB": {"Y": {"from": 0.14, "to": 0.3}}, "net_spin_moment_μB_per_formula_unit": 3.24}, "list_of_orders": [{"order": "parallel spins", "energy_meV_per_magnetic_atom": 0}, {"order": "parallel spins (0.3 μB on only 1/3 of the Y)", "energy_meV_per_magnetic_atom": 16.2}, {"order": "another order (0.3 μB on only 1/6 of the Y)", "energy_meV_per_magnetic_atom": 33}, {"order": "spins opposed in half of the Y1–Y1 pairs at 4.17 Å (0.2 μB on only 3/4 of the Y)", "energy_meV_per_magnetic_atom": 50}]}, "ground_state": {"method": "r²SCAN+rVV10", "program": "dft", "energy_above_hull_meV_per_atom": 18}, "notes_on_the_results": {"notes": ["By their coarse meshes of k-points, the list's energies can be several meV off.", "This is the lowest state found from eight collinear starts. The list's distances and energies, per magnetic atom, are from rougher runs with fewer k-points, on the structure relaxed from parallel spins. With the two compared states relaxed and with the full k-points, the best other state lies 31 meV per magnetic atom higher. Most of the moment lies outside the spheres of the atoms that count as magnetic, so these energies aren't couplings between those atoms' spins. The list leaves out the state without moments, which lies at +73. The atoms that count as magnetic here are half of the Y."]}}